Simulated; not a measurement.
{"formula": "K3TlCl4", "space_group": "I4/mmm", "property": "spin–orbit splittings at the band edges", "method": {"name": "r²SCAN with spin–orbit coupling", "program": "dft", "known_error": "In our tests on 11 semiconductors with no atom heavier than tellurium, r²SCAN's split-off energies were typically 5% under the measured ones (in Carrier and Wei, arXiv:cond-mat/0403409), while its gaps are usually too narrow, and its spin splittings have had only one test against measurement (Sakano et al., arXiv:1205.3005)."}, "notes": ["The bands, and so the gap, were made self-consistent with spin–orbit coupling, with no atom moved.", "The crystal has an inversion, which with time reversal keeps every level twofold, so no band's spins are split.", "Coordinates of k are in the reciprocal axes of the conventional cell.", "The remaining notes are on the crystal's structure and ground state.", "Without spin–orbit coupling, the gap in r²SCAN+rVV10 of a halide of Tl or Pb is typically about 10% too narrow.", "With spin–orbit coupling a gap in r²SCAN+rVV10 is usually too narrow, so it needn't be nearer the real one than the gap without."], "values": {"r²SCAN_gap_without_the_coupling_eV": 3.97, "r²SCAN_gap_with_the_coupling_eV": 3.33, "valence_top_at": "zone-boundary point k = (0.5, 0.5, 0.5)", "conduction_bottom_at": "zone-boundary point k = (0.5, 0.5, 0.5)", "valence_spin_splitting_meV": 0, "valence_spin_splitting_coefficient_α_eV_Å": 0, "conduction_spin_splitting_meV": 0, "conduction_spin_splitting_coefficient_α_eV_Å": 0}, "structure": {"cell": {"a": 6.27, "c": 12.548}, "sites": [["K", "2a", 0, 0, 0], ["K", "4d", 0, 0.5, 0.25], ["Tl", "2b", 0, 0, 0.5], ["Cl", "4c", 0, 0.5, 0], ["Cl", "4e", 0, 0, 0.2455]], "relaxed_in": "r²SCAN+rVV10", "starting_structure": "a guess, made by putting other elements into another crystal's structure, and relaxing or resizing it with learned potentials"}, "ground_state": {"method": "r²SCAN+rVV10", "program": "dft", "energy_above_hull_meV_per_atom": 9, "magnetic_order": "none"}, "notes_on_the_results": {"notes": ["Without the coupling, the conduction edge at the zone-boundary point k = (0.5, 0.5, 0) has three levels within 544 meV. With it, the second pair of levels there lies 1.01 eV higher than the first, and the third 1.32 eV higher. The closest fit to one threefold level has a split-off energy of 1.11 eV. That doesn't count as a value, since levels so far apart may be unrelated, and fit by chance.", "Without the coupling, the valence edge isn't a threefold level that lies clear of the other bands, so it gets no split-off energy."]}, "run_times": {"this_property": ["r²SCAN single point, 2 runs (8 atoms): 6 s (36 k-points) and 9 s (147 k-points) on 4 vCPUs (Intel Xeon).", "r²SCAN single point with band energies, 2 runs (8 atoms, 36 k-points): 10 s (bands at 18 k-points) and 14 s (bands at 41 k-points) on 4 vCPUs (Intel Xeon).", "r²SCAN+SOC single point with band energies (8 atoms, 36 k-points, with a search for the band edges over many further k-points): 5 s on 16 vCPUs (AMD EPYC).", "Together these used 3.9 vCPU-minutes."]}}